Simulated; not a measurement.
{"formula": "ZnIn2CrF6", "space_group": "I4/mmm", "property": "refractive index and optical absorption", "method": {"name": "r²SCAN+U by independent particles, moved to HSE06's gap, without excitons, local fields, phonons or spin–orbit coupling", "program": "dft", "known_error": "We have no test on magnets, and in our tests on 54 other crystals with direct gaps over 1.2 eV, it missed the refractive index measured below the gap by 3% on average."}, "notes": ["In a magnet one shift for all transitions is crude, and those within an ion's own shell, which colour many such crystals, are missing.", "Spin–orbit coupling, which is left out, may change the gap and this spectrum.", "The onsets share the error of HSE06's gap. In our tests on 44 magnetic insulators of 3d metals, HSE06 missed the measured gap, mostly an edge of absorption, by 0.7 eV on average, and was usually too wide.", "Coordinates of k are in the reciprocal axes of the conventional cell.", "The remaining notes are on the crystal's structure and ground state.", "In our tests on five chlorides and bromides, the gap in r²SCAN with a U was up to 1.5 eV too narrow. We have tested no fluoride, whose gap may be several eV too narrow.", "r²SCAN+U can choose the wrong magnetic order, or give one to a crystal that really has none."], "caution": "The crystal's structure or ground state is in some doubt; see the notes after the results.", "structure": {"cell": {"a": 5.75, "c": 8.913}, "sites": [["Zn", "2a", 0, 0, 0], ["In", "4d", 0, 0.5, 0.25], ["Cr", "2b", 0, 0, 0.5], ["F", "4e", 0, 0, 0.222], ["F", "8h", 0.2554, 0.2554, 0]], "relaxed_in": "r²SCAN+U (U = 1 eV on Cr)", "starting_structure": "a calculated one from the Alexandria database"}, "values": {"refractive_index_at_long_wavelengths": 1.88, "electronic_permittivity": 3.54, "refractive_index_at_589_nm": 1.95, "refractive_index_at_589_nm_by_polarisation": {"across c": 1.95, "along c": 1.94}, "birefringence_at_long_wavelengths": 0.012, "birefringence_at_589_nm": 0.008, "abbe_number": 17, "onset_of_direct_absorption_at_1_per_μm_eV": 3.1, "onset_above_band_gap_eV": 0.5, "onset_of_direct_absorption_at_10_per_μm_eV": 4.43, "direct_absorption_at_589_nm_per_μm": 0, "efficiency_of_an_ideal_solar_cell_0.5_μm_thick_by_direct_absorption_percent": 2.7}, "ground_state": {"method": "r²SCAN+U", "program": "dft", "energy_above_hull_meV_per_atom": 99, "magnetic_order": "ferromagnetic", "kind_of_order_is_decided_in_this_method": false}, "notes_on_the_results": {"notes": ["Every transition is moved up by 1.23 eV, which makes the least direct gap 3.09 eV, as in HSE06. The band gap in HSE06 is 2.60 eV, and without a phonon or the flip of a spin nothing is absorbed between the two.", "The transition across r²SCAN+U's least direct gap, at the zone-boundary point k = (0.5, 0.5, 0.5), is weak: its Kane energy 2|p|²/m is 0.56 eV, as a mean over polarisations (0.00 across c and 1.7 along c). The first transition at that point whose mean Kane energy is 1 eV or more lies 1.27 eV higher.", "Some polarisation reaches 1 per μm at 3.09 eV, and at 3.20 eV all of them do, a spread of 0.10 eV. By axis, it is first reached at 3.20 eV across c and 3.09 eV along c.", "Up to 10 eV, the mean ε₂, smoothed, has peaks of 0.49 at 3.3 eV, 5.0 at 6.2 eV and 3.8 at 7.9 eV.", "Sunlight (AM1.5G) offers 5.1 mA/cm² above the band gap of 2.60 eV, of which a film 500 nm thick on a mirror, with no reflection at its front, absorbs 1.3 by direct transitions. With only the radiative loss of a perfect absorber with that gap, a film's efficiency would be 2.7%.", "The remaining notes are on the crystal's structure and ground state.", "The magnetic order is undecided, since the lowest states are too close to rank with confidence.", "The gap depends on the order: in r²SCAN+U and on the same k-points, another state, with opposed spins and no net moment, has a gap that is 0.15 eV wider."]}, "run_times": {"this_property": ["HSE06 single point with band energies (10 atoms, 75 k-points, bands at 4 k-points, spin-polarised): 60 s on 16 vCPUs (AMD EPYC).", "r²SCAN+U single point with independent-particle optics, 2 runs (10 atoms, 8×8×8 k-mesh, spin-polarised): 53 s (1 k-point for the optics, 21 empty bands) and 7.9 min (37 empty bands) on 4 vCPUs (AMD EPYC).", "Together these used 51 vCPU-minutes."]}}